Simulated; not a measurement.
{"material": "amorphous Si₆₄Mg₂₉Al₇ oxide", "nominal_atomic_percent": {"Al": 2.62, "Mg": 10.84, "O": 62.62, "Si": 23.93}, "how_its_cells_were_made": "The learned potential PET-MAD-S 1.6 cooled 6 melts of about 99 atoms (starting temperature 3800 to 4400 K) at 85 to 96 K/ps, with its pressure corrected to DFT's, to 45% of their starting temperature, and then to 300 K in a few ps. VASP, in r²SCAN+rVV10 without spin, then relaxed each glass's atoms and volume at 0 K. Springs kept the hot anions from pairing. So fast a quench leaves more disorder than a real glass has, and the composition may really crystallise or unmix.", "cell": "Number 1 of 6. One cell's values scatter about the glass's.", "atoms_in_the_cell": {"Al": 2, "Mg": 11, "O": 62, "Si": 24}, "structure": {"method": "A learned potential's quench, last relaxed in r²SCAN+rVV10 by our DFT code.", "cubic_cell_side_angstrom": 11.004, "positions_angstrom": {"Al": [[7.46, 7.42, 3.64], [9.84, 2.6, 8.13]], "Mg": [[4.75, 5.14, 6.25], [3.1, 2.18, 5.59], [0.95, 4.82, 9.1], [9.69, 8.59, 2.4], [6.89, 4.44, 8.49], [2.02, 1.5, 8.96], [3.87, 9.67, 8.9], [8.04, 6.41, 10.88], [9.77, 5.73, 7.02], [6.02, 7.91, 8.12], [1.01, 4.32, 6.14]], "O": [[5.41, 6.9, 6.5], [1.17, 2.46, 5.34], [7.52, 8.2, 5.18], [1.08, 0.99, 3.16], [4.3, 6.16, 0.49], [7.66, 9.01, 9.05], [3.25, 7.63, 2.6], [2.04, 10.61, 9.35], [6.44, 6.16, 9.48], [5.46, 10.6, 9.39], [10.52, 10.2, 1.88], [0.26, 3.5, 0.22], [2.3, 4.62, 1.41], [1.45, 8.87, 4.05], [6.52, 7.62, 0.48], [8.4, 3.1, 9.14], [9.85, 9.21, 4.48], [10.8, 4.87, 2.49], [6.03, 4.43, 4.86], [6.39, 3.14, 2.57], [7.37, 4.74, 0.62], [4.38, 2.44, 4.27], [2.93, 7.33, 6.1], [2.12, 9.95, 1.79], [9.42, 1.46, 6.94], [10.48, 9.46, 8.99], [2.48, 3.61, 9.1], [5.21, 9.26, 2.07], [3.35, 1.83, 7.53], [0.95, 1.01, 0.57], [0.44, 8.28, 6.31], [7.51, 2.43, 5.45], [0.68, 7.61, 1.99], [5.06, 4.02, 7.94], [6.75, 2.23, 0.07], [9.08, 6.72, 3.32], [9.05, 9.34, 6.95], [4.51, 8.75, 4.59], [5.84, 6.96, 3.23], [9.28, 7.06, 8.41], [7.94, 10.9, 5.25], [9.32, 1.78, 0.29], [7.96, 0.58, 9.4], [0.55, 5.87, 11.0], [1.09, 8.43, 10.64], [9.57, 7.54, 0.49], [8.6, 4.37, 4.11], [3.03, 4.15, 6.46], [10.67, 4.05, 7.72], [4.33, 4.76, 2.93], [7.16, 10.17, 0.38], [10.69, 5.46, 5.15], [0.61, 10.89, 5.51], [7.92, 4.78, 6.72], [7.75, 8.76, 2.49], [4.62, 7.95, 9.59], [1.99, 8.42, 8.3], [4.64, 9.21, 7.18], [0.03, 1.84, 9.27], [4.79, 3.7, 0.61], [1.08, 6.04, 7.54], [9.82, 1.54, 4.39]], "Si": [[0.85, 0.01, 1.87], [6.64, 9.03, 1.36], [0.15, 7.42, 0.43], [8.67, 1.32, 5.53], [9.18, 8.66, 8.4], [6.95, 10.38, 9.78], [1.92, 8.54, 2.56], [3.91, 4.84, 1.36], [1.07, 9.34, 9.3], [6.4, 3.53, 0.98], [5.36, 6.9, 10.51], [0.39, 1.26, 4.6], [0.73, 4.7, 1.18], [4.39, 8.11, 6.07], [4.72, 8.11, 3.13], [9.85, 5.36, 3.77], [8.08, 1.93, 10.26], [3.55, 3.42, 7.89], [0.35, 9.34, 5.11], [8.5, 9.41, 5.45], [7.58, 4.03, 5.32], [10.86, 1.96, 10.89], [1.63, 7.46, 7.05], [5.24, 3.57, 3.62]]}}, "density": {"method": "The volume that VASP's r²SCAN+rVV10 gave after the learned potential's quench.", "known_error": "It was 4% from the measured density (root mean square) in 45 oxide glasses and dense films.", "g_per_cm3": 2.48}, "thermal_conductivity": {"method": "Calculated by the harmonic theory of Allen and Feldman, in r²SCAN+rVV10 without spin, by our plane-wave PAW DFT code. That relaxed the cell's atoms again at its volume, to 0.003 eV/Å, and found its force constants by perturbation theory, at 500 eV and Γ. They were interpolated to 4×4×4 wavevectors, with the long-ranged forces of the Born charges. A mode's diffusivity sums its couplings to the others by the heat flux, and we gave that sum's delta function a Gaussian's standard deviation of 1.4 meV, which is four spacings of the lower half of the modes. The modes have Bose–Einstein statistics, and the structure is frozen at every temperature. Anharmonicity, the long free paths of sound waves, any electrons' heat and a film's interfaces are left out.", "known_error": "It usually reads low, and it failed its check on films. For about 55 bulk oxide glasses at room temperature, it gave a median 0.8 of the measured value, and 0.65 to 1.1 for eight in ten. About a quarter of those were measured as diffusivities, which we multiplied by our own heat capacities. For 19 oxide and nitride films the median was 0.8 too, but that range was 0.5 to 1.6, and it predicted the changes between one laboratory's films no better than assuming none. In–Zn and In–Ga–Zn oxides read 0.45 to 0.75, and no oxide of Hf or Zr could be checked. Other temperatures are nearly unchecked, and the cold values can be much lower still, as Si₃N₄'s was at 100 K.", "at_300_k_w_per_m_k": 0.961, "along_x_y_and_z_at_300_k_w_per_m_k": [1.0, 0.909, 0.971], "by_temperature_w_per_m_k": {"100 K": 0.469, "150 K": 0.662, "200 K": 0.796, "250 K": 0.891, "300 K": 0.961, "400 K": 1.05, "500 K": 1.11, "600 K": 1.15}}, "dielectric_response": {"method": "Perturbation theory in r²SCAN+rVV10 by our DFT code, on a shifted 2×2×2 mesh, with the ions' part from the harmonic modes at Γ. One soft mode can dominate that part in a cell.", "known_error": "These weren't themselves checked against measurements. In 356 oxide cells both constants were a median 2% above those of a method in VASP, whose static constant erred by about 25% against measured oxides. That one was 1.6 to 1.8 times too high for five of nine films with much La or Zr, and only 0.4 to 0.6 of the four highest measured constants, those of Nb₂O₅, SrTa₂O₆, LaLuO₃ and a bismuth borate.", "electronic_dielectric_constant": 2.34, "static_dielectric_constant": 5.32, "mean_born_charges_e": {"Al": 2.56, "Mg": 2.0, "O": -1.64, "Si": 3.1}}, "run_times": ["r²SCAN+rVV10 relaxation, perturbation theory with a field and Allen–Feldman sums in our DFT code (99 atoms): 596 s on 16 vCPUs (AMD EPYC)."]}